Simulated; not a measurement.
{"formula": "AgAu5Zn8", "space_group": "I-4", "property": "Bader charges", "method": {"name": "r²SCAN, with Bader's analysis of the density", "program": "our DFT code", "known_error": "In our tests on over 100 crystals, our DFT code's and VASP's mean charges of an element differed by 0.01 e in the median, and by about 0.3 e at most, in perchlorates, where our DFT code's match a calculation with all the electrons."}, "notes": ["Sites are numbered by element in the order of the structure's list, and are given only where an element's atoms differ by 0.05 e or more.", "A Bader charge is not an oxidation state: in a salt it's usually smaller, and in an alloy it also counts how the atoms share the space.", "Our own script averages the atoms' charges, and gives any maximum of the density on a bond between two like atoms of a non-metal or metalloid to those atoms.", "Electrons between the atoms, as in an electride, count as an atom's unless the density has a maximum there.", "The values leave out spin–orbit coupling."], "values": {"mean_charges_e": {"Ag": -0.09, "Au": -0.73, "Zn": 0.47}, "charges_of_unlike_sites_e": {"Au1": -0.8, "Au2": -0.72}, "mean_basin_volumes_Å3": {"Ag": 20.4, "Au": 21.5, "Zn": 12.6}}, "structure": {"cell": {"a": 7.359, "c": 8.456}, "sites": [["Ag", "2a", 0, 0, 0], ["Au", "2c", 0, 0.5, 0.25], ["Au", "8g", 0.1399, 0.2842, 0.6677], ["Zn", "8g", 0.0726, 0.1666, 0.3536], ["Zn", "8g", 0.0981, 0.3402, 0.986]], "relaxed_in": "r²SCAN", "starting_structure": "a calculated one from the Alexandria database"}, "ground_state": {"method": "r²SCAN", "program": "our DFT code", "energy_above_hull_meV_per_atom": 72, "magnetic_order": "none"}, "run_times": {"this_property": ["Our DFT code, r²SCAN single point with Bader charges (14 atoms, 384 k-points): 32 s on 16 vCPUs (Intel Xeon)."]}}